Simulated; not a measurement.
{"formula": "Ba6Ga2Bi", "space_group": "Immm", "property": "electric field gradients and quadrupole couplings", "method": {"name": "r²SCAN", "program": "dft", "known_error": "In our tests on 74 crystals, none a known magnet or with a U, 83 quadrupole couplings lay typically 10% from the measured ones, but small ones can be far off, and in four salts with nearly degenerate d orbitals Fe's Mössbauer splittings were mostly 1.6 to 3 times too large."}, "notes": ["The gradients are for atoms at rest. Vzz is the tensor's principal value of largest size. A coupling is the size of eQVzz/h, for the isotope's tabulated quadrupole moment Q (Stone, IAEA, INDC(NDS)-0833, 2021, and for Bi arXiv:2503.19488). A site's number counts its element's sites in the structure's order. The gradients are calculated with harder PAW data than usual, which can change the gradients at elements other than Bi by about a tenth.", "Spin–orbit coupling is left out, which can move the gradients at and beside Bi. In our tests it moved some heavy elements' by next to nothing, and Bi's in Bi₂Se₃ by over half.", "The gradients are those of the magnetic state, whose order, uneven filling of the orbitals or slight distortion can give a site a gradient or an asymmetry that the structure's symmetry forbids. Where it makes a site's atoms differ, the largest is given. An NQR line leaves out the hyperfine field of that order, which would split it."], "caution": "Some of these results are doubtful; see the notes after them.", "structure": {"cell": {"a": 10.888, "b": 11.952, "c": 12.253}, "sites": [["Ba", "8l", 0, 0.309, 0.2287], ["Ba", "8m", 0.1832, 0, 0.1675], ["Ba", "8n", 0.2839, 0.317, 0], ["Ga", "4g", 0, 0.143, 0], ["Ga", "4i", 0, 0, 0.3939], ["Bi", "2b", 0, 0.5, 0.5], ["Bi", "2d", 0.5, 0, 0.5]], "relaxed_in": "r²SCAN", "starting_structure": "a calculated one from the Alexandria database"}, "values": {"sites": {"Ba1": {"Vzz_1e21_V_per_m2": 9.65, "asymmetry": 0.21, "isotope": "137Ba", "quadrupole_coupling_size_MHz": 55.0, "highest_NQR_line_MHz": 27.7}, "Ba2": {"Vzz_1e21_V_per_m2": 5.45, "asymmetry": 0.19, "isotope": "137Ba", "quadrupole_coupling_size_MHz": 31.1, "highest_NQR_line_MHz": 15.7}, "Ba3": {"Vzz_1e21_V_per_m2": -14.8, "asymmetry": 0.26, "isotope": "137Ba", "quadrupole_coupling_size_MHz": 84.7, "highest_NQR_line_MHz": 42.8}, "Ga1": {"Vzz_1e21_V_per_m2": 7.5, "asymmetry": 0.47, "isotope": "69Ga", "quadrupole_coupling_size_MHz": 31.0, "highest_NQR_line_MHz": 16.1}, "Ga2": {"Vzz_1e21_V_per_m2": 6.86, "asymmetry": 0.83, "isotope": "69Ga", "quadrupole_coupling_size_MHz": 28.4, "highest_NQR_line_MHz": 15.7}, "Bi1": {"Vzz_1e21_V_per_m2": 16.8, "asymmetry": 0.0, "Vzz_axis": "along b", "isotope": "209Bi", "quadrupole_coupling_size_MHz": 171, "highest_NQR_line_MHz": 28.6}, "Bi2": {"Vzz_1e21_V_per_m2": -20.9, "asymmetry": 0.5, "Vzz_axis": "along b", "isotope": "209Bi", "quadrupole_coupling_size_MHz": 214, "highest_NQR_line_MHz": 34.9}}}, "ground_state": {"method": "r²SCAN", "program": "dft", "energy_above_hull_meV_per_atom": 45, "magnetic_order": "antiferromagnetic"}, "notes_on_the_results": {"notes": ["By Löwdin's projections, Bi1's p orbital along the axis of Vzz holds 1.31 electrons, and the two across it 1.33 each on average; Bi2's p orbital along the axis of Vzz holds 1.29 electrons, and the two across it 1.28 each on average. These counts move charge from anions to cations, so they compare only between sites with like neighbours, and to about 0.03 electron. In our tests an imbalance of under 0.2 electron followed the gradient poorly.", "At Ba1, Ba2, Ba3, Ga1 and Ga2, a coarser mesh of k-points may change the gradient by up to a quarter, or by 0.04 × 10²¹ V/m² where it is small.", "Where the asymmetry is near 1, Vzz's sign and axis say little.", "The remaining notes are on the crystal's structure and ground state.", "DFT often gives a metal weak moments that the real one lacks, so this one's may not be real."]}, "run_times": {"this_property": ["r²SCAN single point with electric field gradients, 2 runs (36 atoms, spin-polarised, 800 eV cutoff): 5.0 min (36 k-points) and 7.6 min (72 k-points) on 32 vCPUs (Intel Xeon).", "r²SCAN single point (36 atoms, 54 k-points, spin-polarised): 3.3 min on 16 vCPUs (Intel Xeon).", "Together these used 7.6 vCPU-hours."]}}